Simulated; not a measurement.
{"formula": "KBF4", "space_group": "Pnma", "property": "shifts of the vibrations at Γ with pressure", "method": {"name": "harmonic modes at Γ, from force constants by perturbation theory in r²SCAN, in cells with 2% less and more volume, with the shape and atoms relaxed", "program": "Our DFT code, with our own scripts for the modes and their slopes", "known_error": "In our tests on 14 insulators without moments, half of 62 measured slopes, all under 10 cm⁻¹ per GPa, were met within 0.4, and nine in ten within 1.1."}, "notes": ["A Grüneisen parameter is −d ln ν/d ln V, and a slope is that times the frequency over the bulk modulus, both at zero pressure and 0 K.", "Under 50 cm⁻¹ neither a Grüneisen parameter nor a slope counts as a value, since a small error in the forces can change them much.", "In our tests, two codes' Grüneisen parameters differed by up to 0.15 for lines above 170 cm⁻¹, and mostly by up to 0.4 for those from 90 to 150, and none under 90 was compared. For a line near 90 cm⁻¹ that pressure softens fast, they were −5.9 and −4.4.", "Polar modes are taken at their transverse frequencies.", "The remaining notes are on the crystal's structure and ground state.", "The gap of a halide in r²SCAN is typically 25 to 35% too narrow, by our tests."], "caution": "The crystal's structure or ground state is in some doubt; see the notes after the results.", "values": {"highest_mode_slope_cm-1_per_GPa": 3.0, "highest_mode_gruneisen_parameter": 0.06, "least_gruneisen_parameter_of_modes_from_50_cm-1": 0.02, "modes": [{"frequency_cm-1": 47, "symmetry": "Au", "allowed_in": "neither Raman nor infrared", "gruneisen_parameter": null, "slope_cm-1_per_GPa": null, "kinetic_energy_and_motion": "F 81%"}, {"frequency_cm-1": 49, "symmetry": "B3g", "allowed_in": "Raman", "gruneisen_parameter": null, "slope_cm-1_per_GPa": null, "kinetic_energy_and_motion": "F 66%, K 33%; turns BF₄ groups"}, {"frequency_cm-1": 52, "symmetry": "Ag", "allowed_in": "Raman", "gruneisen_parameter": 2.7, "slope_cm-1_per_GPa": 6.0, "kinetic_energy_and_motion": "F 91%"}, {"frequency_cm-1": 56, "symmetry": "B2u", "allowed_in": "infrared", "gruneisen_parameter": 3.7, "slope_cm-1_per_GPa": 8.7, "kinetic_energy_and_motion": "F 79%, K 20%; turns BF₄ groups"}, {"frequency_cm-1": 58, "symmetry": "B3u", "allowed_in": "infrared", "gruneisen_parameter": 0.9, "slope_cm-1_per_GPa": 2.2, "kinetic_energy_and_motion": "F 90%; turns BF₄ groups"}, {"frequency_cm-1": 64, "symmetry": "B1g", "allowed_in": "Raman", "gruneisen_parameter": 3.0, "slope_cm-1_per_GPa": 8.2, "kinetic_energy_and_motion": "F 55%, K 41%"}, {"frequency_cm-1": 74, "symmetry": "Ag", "allowed_in": "Raman", "gruneisen_parameter": 1.3, "slope_cm-1_per_GPa": 4.0, "kinetic_energy_and_motion": "K 50%, F 46%"}, {"frequency_cm-1": 75, "symmetry": "Au", "allowed_in": "neither Raman nor infrared", "gruneisen_parameter": 3.9, "slope_cm-1_per_GPa": 12.2, "kinetic_energy_and_motion": "F 58%, K 39%"}, {"frequency_cm-1": 75, "symmetry": "B1u", "allowed_in": "infrared", "gruneisen_parameter": 1.1, "slope_cm-1_per_GPa": 3.6, "kinetic_energy_and_motion": "F 87%; turns BF₄ groups"}, {"frequency_cm-1": 81, "symmetry": "B2g", "allowed_in": "Raman", "gruneisen_parameter": 0.9, "slope_cm-1_per_GPa": 3.1, "kinetic_energy_and_motion": "F 63%, K 28%; shifts BF₄ groups"}, {"frequency_cm-1": 83, "symmetry": "B1g", "allowed_in": "Raman", "gruneisen_parameter": 2.6, "slope_cm-1_per_GPa": 9.2, "kinetic_energy_and_motion": "F 96%; turns BF₄ groups"}, {"frequency_cm-1": 85, "symmetry": "B2g", "allowed_in": "Raman", "gruneisen_parameter": 2.2, "slope_cm-1_per_GPa": 7.9, "kinetic_energy_and_motion": "F 90%; turns BF₄ groups"}, {"frequency_cm-1": 87, "symmetry": "B3u", "allowed_in": "infrared", "gruneisen_parameter": 2.0, "slope_cm-1_per_GPa": 7.5, "kinetic_energy_and_motion": "F 75%; shifts BF₄ groups"}, {"frequency_cm-1": 97, "symmetry": "B3g", "allowed_in": "Raman", "gruneisen_parameter": 2.7, "slope_cm-1_per_GPa": 10.9, "kinetic_energy_and_motion": "F 85%; turns BF₄ groups"}, {"frequency_cm-1": 97, "symmetry": "Ag", "allowed_in": "Raman", "gruneisen_parameter": 1.9, "slope_cm-1_per_GPa": 7.8, "kinetic_energy_and_motion": "F 63%, K 30%"}, {"frequency_cm-1": 99, "symmetry": "Au", "allowed_in": "neither Raman nor infrared", "gruneisen_parameter": 2.8, "slope_cm-1_per_GPa": 11.5, "kinetic_energy_and_motion": "F 96%; turns BF₄ groups"}, {"frequency_cm-1": 102, "symmetry": "B3g", "allowed_in": "Raman", "gruneisen_parameter": 2.4, "slope_cm-1_per_GPa": 10.2, "kinetic_energy_and_motion": "F 83%; shifts BF₄ groups"}, {"frequency_cm-1": 112, "symmetry": "B1g", "allowed_in": "Raman", "gruneisen_parameter": 2.5, "slope_cm-1_per_GPa": 11.7, "kinetic_energy_and_motion": "F 95%; turns BF₄ groups"}, {"frequency_cm-1": 116, "symmetry": "B2u", "allowed_in": "infrared", "gruneisen_parameter": 1.9, "slope_cm-1_per_GPa": 9.4, "kinetic_energy_and_motion": "F 93%; turns BF₄ groups"}, {"frequency_cm-1": 120, "symmetry": "B3g", "allowed_in": "Raman", "gruneisen_parameter": 2.9, "slope_cm-1_per_GPa": 14.8, "kinetic_energy_and_motion": "F 54%, K 46%"}, {"frequency_cm-1": 123, "symmetry": "Ag", "allowed_in": "Raman", "gruneisen_parameter": 2.9, "slope_cm-1_per_GPa": 14.8, "kinetic_energy_and_motion": "K 62%, F 33%"}, {"frequency_cm-1": 123, "symmetry": "B2g", "allowed_in": "Raman", "gruneisen_parameter": 2.6, "slope_cm-1_per_GPa": 13.7, "kinetic_energy_and_motion": "F 92%; shifts BF₄ groups"}, {"frequency_cm-1": 124, "symmetry": "B1u", "allowed_in": "infrared", "gruneisen_parameter": 2.2, "slope_cm-1_per_GPa": 11.5, "kinetic_energy_and_motion": "F 73%, K 17%; shifts BF₄ groups"}, {"frequency_cm-1": 129, "symmetry": "Au", "allowed_in": "neither Raman nor infrared", "gruneisen_parameter": 2.4, "slope_cm-1_per_GPa": 13.2, "kinetic_energy_and_motion": "F 53%, K 47%"}, {"frequency_cm-1": 129, "symmetry": "B1g", "allowed_in": "Raman", "gruneisen_parameter": 2.7, "slope_cm-1_per_GPa": 14.6, "kinetic_energy_and_motion": "K 57%, F 42%"}, {"frequency_cm-1": 134, "symmetry": "B3u", "allowed_in": "infrared", "gruneisen_parameter": 2.4, "slope_cm-1_per_GPa": 13.5, "kinetic_energy_and_motion": "K 85%"}, {"frequency_cm-1": 135, "symmetry": "B2u", "allowed_in": "infrared", "gruneisen_parameter": 3.2, "slope_cm-1_per_GPa": 17.9, "kinetic_energy_and_motion": "F 56%, K 42%"}, {"frequency_cm-1": 140, "symmetry": "B1u", "allowed_in": "infrared", "gruneisen_parameter": 2.7, "slope_cm-1_per_GPa": 16.0, "kinetic_energy_and_motion": "K 80%, F 18%"}, {"frequency_cm-1": 145, "symmetry": "B2g", "allowed_in": "Raman", "gruneisen_parameter": 2.7, "slope_cm-1_per_GPa": 16.5, "kinetic_energy_and_motion": "K 67%, F 30%"}, {"frequency_cm-1": 146, "symmetry": "B1u", "allowed_in": "infrared", "gruneisen_parameter": 2.4, "slope_cm-1_per_GPa": 14.7, "kinetic_energy_and_motion": "K 62%, F 36%"}, {"frequency_cm-1": 158, "symmetry": "Ag", "allowed_in": "Raman", "gruneisen_parameter": 3.2, "slope_cm-1_per_GPa": 21.5, "kinetic_energy_and_motion": "K 54%, F 42%"}, {"frequency_cm-1": 161, "symmetry": "B3u", "allowed_in": "infrared", "gruneisen_parameter": 2.8, "slope_cm-1_per_GPa": 19.2, "kinetic_energy_and_motion": "K 60%, F 37%"}, {"frequency_cm-1": 167, "symmetry": "B2g", "allowed_in": "Raman", "gruneisen_parameter": 1.8, "slope_cm-1_per_GPa": 12.4, "kinetic_energy_and_motion": "K 99%"}, {"frequency_cm-1": 354, "symmetry": "B2g", "allowed_in": "Raman", "gruneisen_parameter": 0.23, "slope_cm-1_per_GPa": 3.5, "kinetic_energy_and_motion": "F 100%; bends BF₄ groups"}, {"frequency_cm-1": 355, "symmetry": "Ag", "allowed_in": "Raman", "gruneisen_parameter": 0.25, "slope_cm-1_per_GPa": 3.8, "kinetic_energy_and_motion": "F 100%; bends BF₄ groups"}, {"frequency_cm-1": 356, "symmetry": "B1u", "allowed_in": "infrared", "gruneisen_parameter": 0.23, "slope_cm-1_per_GPa": 3.4, "kinetic_energy_and_motion": "F 100%; bends BF₄ groups"}, {"frequency_cm-1": 357, "symmetry": "B1g", "allowed_in": "Raman", "gruneisen_parameter": 0.28, "slope_cm-1_per_GPa": 4.2, "kinetic_energy_and_motion": "F 100%; bends BF₄ groups"}, {"frequency_cm-1": 358, "symmetry": "B3g", "allowed_in": "Raman", "gruneisen_parameter": 0.26, "slope_cm-1_per_GPa": 3.9, "kinetic_energy_and_motion": "F 100%; bends BF₄ groups"}, {"frequency_cm-1": 360, "symmetry": "B2u", "allowed_in": "infrared", "gruneisen_parameter": 0.22, "slope_cm-1_per_GPa": 3.4, "kinetic_energy_and_motion": "F 100%; bends BF₄ groups"}, {"frequency_cm-1": 364, "symmetry": "B3u", "allowed_in": "infrared", "gruneisen_parameter": 0.27, "slope_cm-1_per_GPa": 4.2, "kinetic_energy_and_motion": "F 100%; bends BF₄ groups"}, {"frequency_cm-1": 365, "symmetry": "Au", "allowed_in": "neither Raman nor infrared", "gruneisen_parameter": 0.26, "slope_cm-1_per_GPa": 4.0, "kinetic_energy_and_motion": "F 100%; bends BF₄ groups"}, {"frequency_cm-1": 513, "symmetry": "Au", "allowed_in": "neither Raman nor infrared", "gruneisen_parameter": 0.07, "slope_cm-1_per_GPa": 1.5, "kinetic_energy_and_motion": "F 92%; bends BF₄ groups"}, {"frequency_cm-1": 515, "symmetry": "B2u", "allowed_in": "infrared", "gruneisen_parameter": 0.08, "slope_cm-1_per_GPa": 1.8, "kinetic_energy_and_motion": "F 92%; bends BF₄ groups"}, {"frequency_cm-1": 516, "symmetry": "B1u", "allowed_in": "infrared", "gruneisen_parameter": 0.12, "slope_cm-1_per_GPa": 2.5, "kinetic_energy_and_motion": "F 92%; bends BF₄ groups"}, {"frequency_cm-1": 521, "symmetry": "Ag", "allowed_in": "Raman", "gruneisen_parameter": 0.1, "slope_cm-1_per_GPa": 2.1, "kinetic_energy_and_motion": "F 93%; bends BF₄ groups"}, {"frequency_cm-1": 521, "symmetry": "B3u", "allowed_in": "infrared", "gruneisen_parameter": 0.14, "slope_cm-1_per_GPa": 3.1, "kinetic_energy_and_motion": "F 92%; bends BF₄ groups"}, {"frequency_cm-1": 522, "symmetry": "B2g", "allowed_in": "Raman", "gruneisen_parameter": 0.13, "slope_cm-1_per_GPa": 2.9, "kinetic_energy_and_motion": "F 93%; bends BF₄ groups"}, {"frequency_cm-1": 523, "symmetry": "B3g", "allowed_in": "Raman", "gruneisen_parameter": 0.12, "slope_cm-1_per_GPa": 2.6, "kinetic_energy_and_motion": "F 93%; bends BF₄ groups"}, {"frequency_cm-1": 523, "symmetry": "B1g", "allowed_in": "Raman", "gruneisen_parameter": 0.11, "slope_cm-1_per_GPa": 2.5, "kinetic_energy_and_motion": "F 93%; bends BF₄ groups"}, {"frequency_cm-1": 528, "symmetry": "B3u", "allowed_in": "infrared", "gruneisen_parameter": 0.16, "slope_cm-1_per_GPa": 3.5, "kinetic_energy_and_motion": "F 91%; bends BF₄ groups"}, {"frequency_cm-1": 529, "symmetry": "Ag", "allowed_in": "Raman", "gruneisen_parameter": 0.16, "slope_cm-1_per_GPa": 3.5, "kinetic_energy_and_motion": "F 92%; bends BF₄ groups"}, {"frequency_cm-1": 529, "symmetry": "B1u", "allowed_in": "infrared", "gruneisen_parameter": 0.16, "slope_cm-1_per_GPa": 3.6, "kinetic_energy_and_motion": "F 93%; bends BF₄ groups"}, {"frequency_cm-1": 532, "symmetry": "B2g", "allowed_in": "Raman", "gruneisen_parameter": 0.16, "slope_cm-1_per_GPa": 3.6, "kinetic_energy_and_motion": "F 93%; bends BF₄ groups"}, {"frequency_cm-1": 770, "symmetry": "B3u", "allowed_in": "infrared", "gruneisen_parameter": 0.13, "slope_cm-1_per_GPa": 4.1, "kinetic_energy_and_motion": "F 100%; stretches B–F symmetrically"}, {"frequency_cm-1": 771, "symmetry": "B2g", "allowed_in": "Raman", "gruneisen_parameter": 0.13, "slope_cm-1_per_GPa": 4.2, "kinetic_energy_and_motion": "F 100%; stretches B–F symmetrically"}, {"frequency_cm-1": 771, "symmetry": "B1u", "allowed_in": "infrared", "gruneisen_parameter": 0.14, "slope_cm-1_per_GPa": 4.7, "kinetic_energy_and_motion": "F 100%; stretches B–F symmetrically"}, {"frequency_cm-1": 772, "symmetry": "Ag", "allowed_in": "Raman", "gruneisen_parameter": 0.14, "slope_cm-1_per_GPa": 4.6, "kinetic_energy_and_motion": "F 100%; stretches B–F symmetrically"}, {"frequency_cm-1": 1017, "symmetry": "Au", "allowed_in": "neither Raman nor infrared", "gruneisen_parameter": 0.14, "slope_cm-1_per_GPa": 6.0, "kinetic_energy_and_motion": "B 81%, F 19%; stretches B–F antisymmetrically"}, {"frequency_cm-1": 1018, "symmetry": "B2u", "allowed_in": "infrared", "gruneisen_parameter": 0.14, "slope_cm-1_per_GPa": 6.0, "kinetic_energy_and_motion": "B 81%, F 19%; stretches B–F antisymmetrically"}, {"frequency_cm-1": 1038, "symmetry": "B3g", "allowed_in": "Raman", "gruneisen_parameter": 0.15, "slope_cm-1_per_GPa": 6.5, "kinetic_energy_and_motion": "B 81%, F 19%; stretches B–F antisymmetrically"}, {"frequency_cm-1": 1041, "symmetry": "B1g", "allowed_in": "Raman", "gruneisen_parameter": 0.14, "slope_cm-1_per_GPa": 6.1, "kinetic_energy_and_motion": "B 81%, F 19%; stretches B–F antisymmetrically"}, {"frequency_cm-1": 1048, "symmetry": "B1u", "allowed_in": "infrared", "gruneisen_parameter": 0.08, "slope_cm-1_per_GPa": 3.5, "kinetic_energy_and_motion": "B 80%, F 20%; stretches B–F antisymmetrically"}, {"frequency_cm-1": 1051, "symmetry": "Ag", "allowed_in": "Raman", "gruneisen_parameter": 0.04, "slope_cm-1_per_GPa": 1.8, "kinetic_energy_and_motion": "B 80%, F 20%; stretches B–F antisymmetrically"}, {"frequency_cm-1": 1055, "symmetry": "B3u", "allowed_in": "infrared", "gruneisen_parameter": 0.1, "slope_cm-1_per_GPa": 4.4, "kinetic_energy_and_motion": "B 79%, F 21%; stretches B–F antisymmetrically"}, {"frequency_cm-1": 1078, "symmetry": "Ag", "allowed_in": "Raman", "gruneisen_parameter": 0.12, "slope_cm-1_per_GPa": 5.4, "kinetic_energy_and_motion": "B 80%, F 20%; stretches B–F antisymmetrically"}, {"frequency_cm-1": 1089, "symmetry": "B3u", "allowed_in": "infrared", "gruneisen_parameter": 0.02, "slope_cm-1_per_GPa": 1.1, "kinetic_energy_and_motion": "B 79%, F 21%; stretches B–F antisymmetrically"}, {"frequency_cm-1": 1097, "symmetry": "B2g", "allowed_in": "Raman", "gruneisen_parameter": 0.1, "slope_cm-1_per_GPa": 4.6, "kinetic_energy_and_motion": "B 80%, F 20%; stretches B–F antisymmetrically"}, {"frequency_cm-1": 1117, "symmetry": "B2g", "allowed_in": "Raman", "gruneisen_parameter": 0.13, "slope_cm-1_per_GPa": 6.3, "kinetic_energy_and_motion": "B 80%, F 20%; stretches B–F antisymmetrically"}, {"frequency_cm-1": 1165, "symmetry": "B1u", "allowed_in": "infrared", "gruneisen_parameter": 0.06, "slope_cm-1_per_GPa": 3.0, "kinetic_energy_and_motion": "B 80%, F 20%; stretches B–F antisymmetrically"}], "bulk_modulus_GPa": 24, "percent_change_of_axes_for_1_percent_of_volume": {"a": 0.29, "b": 0.38, "c": 0.33}}, "structure": {"cell": {"a": 8.577, "b": 5.389, "c": 6.964}, "sites": [["K", "4c", 0.1829, 0.25, 0.1594], ["B", "4c", 0.066, 0.25, 0.6886], ["F", "4c", 0.1878, 0.25, 0.5551], ["F", "4c", 0.4217, 0.25, 0.9029], ["F", "8d", 0.0789, 0.0381, 0.806]], "relaxed_in": "r²SCAN", "starting_structure": "a measured one from the Crystallography Open Database"}, "ground_state": {"method": "r²SCAN", "program": "our DFT code", "energy_above_hull_meV_per_atom": 0, "magnetic_order": "none"}, "notes_on_the_results": {"notes": ["A separate calculation of its harmonic spectrum, by frozen waves, found no imaginary mode at its own wavevectors.", "The remaining notes are on the crystal's structure and ground state.", "Only estimates put some other structures of this formula higher, so one may still be lower. They rest partly on a stored DFT result in ABINIT's r²SCAN, shifted by a fit to the scale of our DFT code's r²SCAN, and partly on a structure that a learned potential relaxed, and DFT didn't."]}, "run_times": {"this_property": ["Our DFT code, r²SCAN relaxation in a fixed cell, 8 runs (24 atoms, 120 k-points): from 10 s (1 step) to 26 s (5 steps) on 16 vCPUs (AMD EPYC), summing to 2.2 min.", "Our DFT code, r²SCAN DFPT Γ-point phonons with their ground state, 3 runs (24 atoms, 36 k-points): 52 to 56 s each on 16 vCPUs (Intel Xeon), summing to 2.7 min.", "Together these used 79 vCPU-minutes."]}}